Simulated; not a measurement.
{"series": "A metal's adatom takes a ligand from the terrace and desorbs (the metal and its face: Re on Re(0001); the atoms of that element that it already has: 2; its other ligands, which are O atoms: 0; the atoms of that element on the cell's terrace: 4)", "what_changes": "the element that it takes", "about": "These values are gathered from the members' own records, and the series may have further members that aren't given here. A pair of members is compared in the methods that have both. The methods disagree on it if two put it in opposite orders, each by more than any stated margin, and it's otherwise too close to tell if one is within that margin. Signs are counted likewise. A percentage is null where the mean size is within the margin. Agreement between methods doesn't show that they're right.", "quantities": [{"quantity": "the barrier to the ligand's uptake, from the lowest earlier minimum, in eV", "methods_and_checks": ["Plane-wave PAW DFT on slabs in the DFT code, with no zero-point terms. A learned potential proposed the structures, r²SCAN+rVV10 converged them, and any other method is a single point on those. This sort of step hasn't been checked against measurements. In a related check of 14 measured bonds of H, O, Cl and I atoms to metals, r²SCAN+rVV10 overbound by a mean 12% (28% in the four with a halogen), where RPBE erred by 5%. RPBE has no dispersion term, so can put a state that dispersion binds, as it does a large adsorbed molecule, far too high. The methods' agreement is therefore also counted without it. Each member's path starts from just one arrangement. So a difference of several tenths of an eV, or as much as a barrier itself, may only reflect the side from which the ligand comes, or a missed path."], "members": [{"member": "O", "note": "Its own record lists a doubt. It counts from a form of the surface 0.31 eV below the prepared one. Its path ends 0.34 eV above the lowest adsorbed product found.", "r²SCAN+rVV10": 1.55, "rev-vdW-DF2": 1.4, "RPBE": 1.2}, {"member": "F", "note": "Its own record lists a doubt. The barrier counts from before a move of 2.7 Å to the path's start, whose own saddle wasn't located. ", "r²SCAN+rVV10": 0.76, "rev-vdW-DF2": 0.62, "RPBE": 0.51}, {"member": "Cl", "note": "Only a part of the step has a saddle. One of its adsorbed product's ligands still sits in a hollow of the terrace."}, {"member": "Br", "note": "Another ligand's bond also changes on the way, so the path isn't that of this uptake alone."}], "agreement": {"margin": 0.03, "all methods but RPBE": {"on_each_member's_sign": {"agree": 2, "disagree": 0}, "on_each_pair's_order": {"agree": 1, "disagree": 0}}, "all methods": {"on_each_member's_sign": {"agree": 2, "disagree": 0}, "on_each_pair's_order": {"agree": 1, "disagree": 0}}, "rev-vdW-DF2 against r²SCAN+rVV10": {"on_each_member's_sign": {"agree": 2, "disagree": 0}, "on_each_pair's_order": {"agree": 1, "disagree": 0}, "mean_difference": -0.145, "mean_absolute_difference_as_percent_of_the_mean_size": 12.6, "mean_absolute_difference_in_changes_between_members_as_percent_of_their_mean_size": 1.3}, "RPBE against r²SCAN+rVV10": {"on_each_member's_sign": {"agree": 2, "disagree": 0}, "on_each_pair's_order": {"agree": 1, "disagree": 0}, "mean_difference": -0.3, "mean_absolute_difference_as_percent_of_the_mean_size": 26.0, "mean_absolute_difference_in_changes_between_members_as_percent_of_their_mean_size": 12.7}}}, {"quantity": "the reaction energy of the ligand's uptake, to the lowest adsorbed product found, in eV", "methods_and_checks": ["Plane-wave PAW DFT on slabs in the DFT code, with no zero-point terms. A learned potential proposed the structures, r²SCAN+rVV10 converged them, and any other method is a single point on those. This sort of step hasn't been checked against measurements. In a related check of 14 measured bonds of H, O, Cl and I atoms to metals, r²SCAN+rVV10 overbound by a mean 12% (28% in the four with a halogen), where RPBE erred by 5%. RPBE has no dispersion term, so can put a state that dispersion binds, as it does a large adsorbed molecule, far too high. The methods' agreement is therefore also counted without it."], "members": [{"member": "O", "note": "Its own record lists a doubt. It counts from a form of the surface 0.31 eV below the prepared one.", "r²SCAN+rVV10": 0.7, "rev-vdW-DF2": 0.58, "RPBE": 0.2}, {"member": "F", "note": "Its own record lists a doubt.", "r²SCAN+rVV10": 0.2, "rev-vdW-DF2": 0.11, "RPBE": 0.09}, {"member": "Cl", "note": "Its own record lists a doubt. One of its adsorbed product's ligands still sits in a hollow of the terrace.", "r²SCAN+rVV10": 0.87, "rev-vdW-DF2": 0.78, "RPBE": 0.52}, {"member": "Br", "note": "Its own record lists a doubt.", "r²SCAN+rVV10": 0.7, "rev-vdW-DF2": 0.63, "RPBE": 0.42}], "agreement": {"margin": 0.03, "all methods but RPBE": {"on_each_member's_sign": {"agree": 4, "disagree": 0}, "on_each_pair's_order": {"agree": 5, "disagree": 0, "too_close_to_tell": 1}}, "all methods": {"on_each_member's_sign": {"agree": 4, "disagree": 0}, "on_each_pair's_order": {"agree": 5, "disagree": 0, "too_close_to_tell": 1}}, "rev-vdW-DF2 against r²SCAN+rVV10": {"on_each_member's_sign": {"agree": 4, "disagree": 0}, "on_each_pair's_order": {"agree": 5, "disagree": 0, "too_close_to_tell": 1}, "mean_difference": -0.0925, "mean_absolute_difference_as_percent_of_the_mean_size": 15.0, "mean_absolute_difference_in_changes_between_members_as_percent_of_their_mean_size": 7.5}, "RPBE against r²SCAN+rVV10": {"on_each_member's_sign": {"agree": 4, "disagree": 0}, "on_each_pair's_order": {"agree": 5, "disagree": 0, "too_close_to_tell": 1}, "mean_difference": -0.31, "mean_absolute_difference_as_percent_of_the_mean_size": 50.2, "mean_absolute_difference_in_changes_between_members_as_percent_of_their_mean_size": 61.7}}}, {"quantity": "the desorption energy of the lowest adsorbed product found, in eV", "methods_and_checks": ["Plane-wave PAW DFT on slabs in the DFT code, with no zero-point terms. A learned potential proposed the structures, r²SCAN+rVV10 converged them, and any other method is a single point on those. This sort of step hasn't been checked against measurements. In a related check of 14 measured bonds of H, O, Cl and I atoms to metals, r²SCAN+rVV10 overbound by a mean 12% (28% in the four with a halogen), where RPBE erred by 5%. RPBE has no dispersion term, so can put a state that dispersion binds, as it does a large adsorbed molecule, far too high. The methods' agreement is therefore also counted without it."], "members": [{"member": "O", "note": "Its own record lists a doubt.", "r²SCAN+rVV10": 5.06, "rev-vdW-DF2": 4.62, "RPBE": 3.41}, {"member": "F", "note": "Its own record lists a doubt.", "r²SCAN+rVV10": 5.03, "rev-vdW-DF2": 4.78, "RPBE": 3.6}, {"member": "Cl", "note": "Its own record lists a doubt. One of its adsorbed product's ligands still sits in a hollow of the terrace.", "r²SCAN+rVV10": 5.39, "rev-vdW-DF2": 5.49, "RPBE": 3.61}, {"member": "Br", "note": "Its own record lists a doubt.", "r²SCAN+rVV10": 5.87, "rev-vdW-DF2": 5.91, "RPBE": 3.84}], "agreement": {"margin": 0.03, "all methods but RPBE": {"on_each_member's_sign": {"agree": 4, "disagree": 0}, "on_each_pair's_order": {"agree": 5, "disagree": 0, "too_close_to_tell": 1}}, "all methods": {"on_each_member's_sign": {"agree": 4, "disagree": 0}, "on_each_pair's_order": {"agree": 4, "disagree": 0, "too_close_to_tell": 2}}, "rev-vdW-DF2 against r²SCAN+rVV10": {"on_each_member's_sign": {"agree": 4, "disagree": 0}, "on_each_pair's_order": {"agree": 5, "disagree": 0, "too_close_to_tell": 1}, "mean_difference": -0.137, "mean_absolute_difference_as_percent_of_the_mean_size": 3.9, "mean_absolute_difference_in_changes_between_members_as_percent_of_their_mean_size": 67.0}, "RPBE against r²SCAN+rVV10": {"on_each_member's_sign": {"agree": 4, "disagree": 0}, "on_each_pair's_order": {"agree": 4, "disagree": 0, "too_close_to_tell": 2}, "mean_difference": -1.72, "mean_absolute_difference_as_percent_of_the_mean_size": 32.3, "mean_absolute_difference_in_changes_between_members_as_percent_of_their_mean_size": 67.7}}}, {"quantity": "the reaction energy, to the product in the gas, in eV", "methods_and_checks": ["Plane-wave PAW DFT on slabs in the DFT code, with no zero-point terms. A learned potential proposed the structures, r²SCAN+rVV10 converged them, and any other method is a single point on those. This sort of step hasn't been checked against measurements. In a related check of 14 measured bonds of H, O, Cl and I atoms to metals, r²SCAN+rVV10 overbound by a mean 12% (28% in the four with a halogen), where RPBE erred by 5%. RPBE has no dispersion term, so can put a state that dispersion binds, as it does a large adsorbed molecule, far too high. The methods' agreement is therefore also counted without it."], "members": [{"member": "O", "note": "Its own record lists a doubt. It counts from a form of the surface 0.31 eV below the prepared one.", "r²SCAN+rVV10": 5.76, "rev-vdW-DF2": 5.2, "RPBE": 3.61}, {"member": "F", "note": "Its own record lists a doubt.", "r²SCAN+rVV10": 5.23, "rev-vdW-DF2": 4.89, "RPBE": 3.69}, {"member": "Cl", "note": "Its own record lists a doubt. One of its adsorbed product's ligands still sits in a hollow of the terrace.", "r²SCAN+rVV10": 6.26, "rev-vdW-DF2": 6.26, "RPBE": 4.14}, {"member": "Br", "note": "Its own record lists a doubt.", "r²SCAN+rVV10": 6.57, "rev-vdW-DF2": 6.54, "RPBE": 4.26}], "agreement": {"margin": 0.03, "all methods but RPBE": {"on_each_member's_sign": {"agree": 4, "disagree": 0}, "on_each_pair's_order": {"agree": 6, "disagree": 0}}, "all methods": {"on_each_member's_sign": {"agree": 4, "disagree": 0}, "on_each_pair's_order": {"agree": 5, "disagree": 1}}, "rev-vdW-DF2 against r²SCAN+rVV10": {"on_each_member's_sign": {"agree": 4, "disagree": 0}, "on_each_pair's_order": {"agree": 6, "disagree": 0}, "mean_difference": -0.233, "mean_absolute_difference_as_percent_of_the_mean_size": 3.9, "mean_absolute_difference_in_changes_between_members_as_percent_of_their_mean_size": 44.0}, "RPBE against r²SCAN+rVV10": {"on_each_member's_sign": {"agree": 4, "disagree": 0}, "on_each_pair's_order": {"agree": 5, "disagree": 1}, "mean_difference": -2.03, "mean_absolute_difference_as_percent_of_the_mean_size": 34.1, "mean_absolute_difference_in_changes_between_members_as_percent_of_their_mean_size": 51.8}}}]}